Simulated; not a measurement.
{"step": "ZrI2* → ZrI* + I*", "face": "ZrSi₂(021)", "about": "Part of a network of reactions for the thermal atomic layer deposition of ZrSi2 on itself. The slab was cut from the crystal at rev-vdW-DF2's lattice (a = 3.698, b = 14.789, c = 3.674 Å), and is 8.9 Å thick, with its lowest 56% of atoms held and Si outermost. In rev-vdW-DF2 it had the lowest surface energy, by only 2.8%, of 36 endings of 9 low-index faces that aren't polar, each in its smallest cell, at chemical potentials midway between those of the film's equilibria with its two neighbouring solids. In rev-vdW-DF2's tests of this slab with Cl, CO and an adatom, a finer k-mesh than the energies' moved an energy of adsorption by up to 0.02 eV (1.3%), a wider cell (where the site was the same) by 0.03 eV (2.3%), and more held layers by 0.10 eV (7.1%), where the percentages are of those energies' mean size. By rev-vdW-DF2's static energies this ending would take up more Si even at the film's Si-poor limit, so a lone fragment here binds to a face that would probably be partly covered.", "method": "Plane-wave PAW DFT in our DFT code. rev-vdW-DF2 made the structures and vibrations, from starts that learned potentials proposed, and r²SCAN+rVV10, optB88-vdW and RPBE are single points on those structures. optB88-vdW is close kin to rev-vdW-DF2, so their agreement shows little, and RPBE has no dispersion, so it binds large fragments too weakly. A star marks what is adsorbed. Each fragment is alone in its cell on a clean face, where a film that grows is crowded and rough. Energies are electronic, with no zero-point energy unless they say so. The slab is Zr18Si36, with its lowest 30 atoms held, in a cell of 0.92 nm² by 25 Å, with a dipole correction. Its k-mesh is 2×2 shifted for structures and 3×3 for energies, which are extrapolated from a Gaussian smearing of 0.2 eV. Each energy had a search for lower electronic states. rev-vdW-DF2's also tested for a magnet, and the other methods have spin only where it found one. Wavenumbers are with the slab held still, so by the reduced mass the stretch of a bond to one of its atoms is too low, by up to about half where that atom is much the lighter. Reactants and products are each at their lowest found, and apart, from runs that aren't among those timed here. Atoms count as bonded within 1.22 times the sum of their covalent radii plus 0.1 Å, and hollows of different stacking aren't told apart.", "search": "The learned potential PET-MAD began 18 scans and 40 guesses with the bonds half made, and refined the lowest, which it also tried at 24 other places. Another learned potential climbed from 32 copies of the lowest tops. DFT tried 2 of the lowest paths, and a lower one may exist. Moves between sites and conformers are taken to be faster than the step. One calculator jumped between all these structures, which is the likely cause of any warning on its trajectory's energy.", "known_errors": ["Against 15 barriers of small molecules on Ru, Rh, Ir and NiAl, derived from measurements (three are those of functionals that match molecular beams, one of them RPBE), the mean absolute error was 0.41 eV (46% of the mean size) in rev-vdW-DF2, 0.50 (55%) in r²SCAN+rVV10, 0.35 (39%) in optB88-vdW and 0.16 (18%) in RPBE. On average rev-vdW-DF2 put the 7 from the gas 0.56 eV (77%) too low, the 5 splittings on the surface 0.29 eV (31%) too low and the 3 recombinations 0.28 eV (22%) too high. In rev-vdW-DF2, 29 differences between them of over 0.2 eV (0.87 on average) were 58% off, and 86% had the right sign. So rev-vdW-DF2 missed our pass mark (0.2 eV and 25%, with differences under 50% off and 85% right in sign). RPBE met it. Trends between faces are barely tested. No measured case had a halogen, a precursor or a large ligand, or was on Mo or a silicide.", "In all 26 whole reactions that were checked against tabulated enthalpies (of metal halides, carbonyls and RuO₄), all four methods put the way from the gaseous precursor to the film too far uphill, by a mean 1.6 to 1.9 eV a molecule (47% to 57% of the mean size). Their spread doesn't show this error, and how it's shared among the steps is unknown.", "A random 162 steps were searched again on PET-MAD alone, about three times as hard and from another seed. In rev-vdW-DF2 its top was over 0.1 eV lower (about 14% of a typical barrier) in 24, and that much higher in 11. Only 10 of the lower ones were converged saddles that lead to the products, and those were at most 0.5 eV lower.", "As a test of the program alone, VASP made r²SCAN+rVV10 single points on the same structures for 1099 steps of smaller fragments without spin. Its barriers differed from our DFT code's by a mean 0.004 eV (0.6% of their mean size), and by at most 0.03."], "outcome": "The top is a saddle that was converged on DFT's forces, with a negative curvature along its mode. DFT relaxations from its two sides gave the structures before and after it. Those could stop at 0.05 eV/Å, so either may be a shelf and no true minimum.", "top_above_the_reactants_eV": {"rev-vdW-DF2": 0.6, "r²SCAN+rVV10": 0.66, "optB88-vdW": 0.58, "RPBE": 0.52, "range": "0.14 eV, 24% of their mean size (0.08 eV without RPBE)"}, "reaction_energy_eV": {"rev-vdW-DF2": 0.07, "r²SCAN+rVV10": -0.02, "optB88-vdW": 0.06, "RPBE": -0.11, "range": "0.18 eV, of values near zero (0.09 eV without RPBE)", "signs": "differ, but only by RPBE's"}, "rates": {"about": "By transition-state theory, at kT/h over the highest in free energy of the top and the two sides, with no tunnelling, diffusion or count of equivalent paths. Where two fragments meet, a constant is per site, and is to be multiplied by both coverages. The adsorbate's atoms vibrate harmonically on a rigid slab, with imaginary modes and those under 50 cm⁻¹ raised to that, which understates the entropy of what is loosely bound.", "°C": [200, 300, 400], "forward": {"rev-vdW-DF2_zero_point_change_to_the_top_eV": -0.01, "rev-vdW-DF2_prefactor_over_the_top_at_300_°C_per_s": "2.2e+12", "log10_rate_constant_per_s": {"rev-vdW-DF2": [6.0, 7.1, 7.9], "r²SCAN+rVV10": [5.4, 6.6, 7.5], "optB88-vdW": [6.2, 7.3, 8.0], "RPBE": [6.9, 7.9, 8.5], "range": [1.5, 1.3, 1.0], "range_without_RPBE": [0.8, 0.7, 0.5]}}, "backward": {"rev-vdW-DF2_zero_point_change_to_the_top_eV": -0.01, "rev-vdW-DF2_prefactor_over_the_top_at_300_°C_per_s": "3.1e+12", "log10_rate_constant_per_s": {"rev-vdW-DF2": [6.9, 7.9, 8.6], "r²SCAN+rVV10": [5.3, 6.6, 7.5], "optB88-vdW": [7.0, 7.9, 8.6], "RPBE": [5.9, 7.1, 7.9], "range": [1.7, 1.3, 1.1], "range_without_RPBE": [1.7, 1.3, 1.1]}}}, "in_rev-vdW-DF2": {"apart": {"ZrI2*": "Zr to 3 Si and 3 Zr; I to 1 Zr (×2)", "ZrI*": "Zr to 4 Si and 2 Zr", "I*": "I to 1 Si and 1 Zr"}, "along_the_path": {"before": {"eV_against_the_top_on_the_structures_mesh": -0.61, "parting_Zr1–I2_Å": 2.79, "bonded": "Zr to 3 Si and 3 Zr; I to 1 Zr (×2)"}, "top": {"eV_against_the_top_on_the_structures_mesh": 0.0, "parting_Zr1–I2_Å": 3.19, "bonded": "Zr to 4 Si and 2 Zr; I to 1 Si and 1 Zr"}, "after": {"eV_against_the_top_on_the_structures_mesh": -0.24, "parting_Zr1–I2_Å": 4.01, "bonded": "Zr to 4 Si and 3 Zr; I to 1 Si and 2 Zr"}}, "at_the_top": {"bonds_to_the_slab_Å": {"Zr1–Si(s)": [2.67, 2.69, 2.89, 3.12], "Zr1–Zr(s)": [3.04, 3.14], "I2–Zr(s)": [3.04], "I2–Si(s)": [3.04]}, "own_bonds_Å": {"Zr1–I2": 3.19, "Zr1–I3": 2.75}, "bader_charge_e": 0.39, "bader_charges_e": {"Zr1": 1.35, "I2": -0.43, "I3": -0.52}, "work_function_eV": {"clean": 4.95, "with_it": 5.22}, "d_band_centre_of_the_bonded_atoms_when_clean_eV": 1.31, "largest_move_of_a_slab_atom_Å": 0.22, "wavenumbers_cm-1": "31i 11 33 47 86 96 121 145 226", "structure_Å": "Zr1 0.00 0.00 0.84; I2 -2.38 -1.95 1.68; I3 -0.19 1.16 3.33; Si(s) 0.53 -0.24 -1.99; Zr(s) -2.17 -0.80 -1.13; Zr(s) -0.01 2.43 -1.15; Si(s) 2.24 0.88 -0.36; Si(s) 0.20 -2.31 -0.47; Si(s) -2.44 1.76 0.03; Si(s) -4.79 -1.12 0.02"}}, "run_times": ["a search for a fragment's poses with the learned potential PET-MAD (57 atoms): 291 s on 16 vCPUs (AMD EPYC).", "a search for a step's saddles with the learned potential PET-MAD (57 atoms): 493 s on 16 vCPUs (AMD EPYC).", "rev-vdW-DF2 search for a saddle and its ends in our DFT code, with the learned potential PET-MAD choosing the steps, 2 runs (57 atoms): 236 to 391 s each on 16 vCPUs (AMD EPYC, Intel Xeon).", "rev-vdW-DF2 relaxation of a slab in our DFT code (54 atoms): 18 s on 16 vCPUs (AMD EPYC).", "rev-vdW-DF2 single point on a slab in our DFT code, with a search for lower electronic states, 3 runs (54 to 57 atoms): 11 to 326 s each on 16 vCPUs (AMD EPYC, Intel Xeon).", "r²SCAN+rVV10 single point on a slab in our DFT code, with a search for lower electronic states, 2 runs (54 to 57 atoms): 105 to 163 s each on 16 vCPUs (Intel Xeon).", "optB88-vdW single point on a slab in our DFT code, with a search for lower electronic states, 2 runs (54 to 57 atoms): 24 to 50 s each on 16 vCPUs (AMD EPYC, Intel Xeon).", "RPBE single point on a slab in our DFT code, with a search for lower electronic states, 2 runs (54 to 57 atoms): 16 to 30 s each on 16 vCPUs (AMD EPYC, Intel Xeon).", "searches for saddles and their ends with a learned potential, and not DFT (57 atoms): 19 s on one shared H100.", "rev-vdW-DF2 force constants of an adsorbate by finite differences in our DFT code (57 atoms): 100 s on 16 vCPUs (AMD EPYC)."]}